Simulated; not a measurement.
{"formula": "Sc2Mg5Zr", "space_group": "Amm2", "property": "altermagnetism and spin splitting", "method": {"name": "r²SCAN", "program": "dft", "known_error": "Its classing of a given order agreed with a second analysis for all 137 antiferromagnets in our tests, so it is as sure as the calculated order and structure."}, "caution": "The crystal's structure or ground state is in some doubt; see the notes after the results.", "values": {"is_altermagnet": false, "largest_spin_moment_within_a_sphere_μB": 0.38}, "structure": {"cell": {"a": 4.94, "b": 7.364, "c": 9.942}, "sites": [["Sc", "2a", 0, 0, 0], ["Sc", "2b", 0.5, 0, 0.2688], ["Mg", "2a", 0, 0, 0.5178], ["Mg", "4d", 0, 0.2427, 0.2582], ["Mg", "4e", 0.5, 0.2467, 0.0122], ["Zr", "2b", 0.5, 0, 0.7573]], "relaxed_in": "r²SCAN", "starting_structure": "a calculated one from the Open Quantum Materials Database"}, "ground_state": {"method": "r²SCAN", "program": "dft", "energy_above_hull_meV_per_atom": 47, "magnetic_order": "antiferromagnetic", "kind_of_order_is_decided_in_this_method": false}, "notes_on_the_results": {"notes": ["In the calculated order, spins are parallel out to 4.94 Å, and opposed in all of the Sc1–Zr pairs at 5.12 Å and in all of the Sc1–Sc1 pairs at 6.19 Å. An element's sites are numbered as they come in the structure. The real crystal's pattern can be another.", "It isn't an altermagnet, since a translation takes one spin's atoms to the other's, which makes the two spins' bands the same at every k-point. None of the orders that were searched is one.", "The remaining notes are on the crystal's structure and ground state.", "The magnetic order is undecided, since the lowest states are too close to rank with confidence. DFT often gives a metal weak moments that the real one lacks, so this one's may not be real."]}}